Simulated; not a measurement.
{"formula": "HfS2", "space_group": "R-3m", "property": "shifts of the vibrations at Γ with pressure", "method": {"name": "harmonic modes at Γ, from force constants by displacements in r²SCAN+rVV10, in cells with 2% less and more volume, with the shape and atoms relaxed", "program": "Our DFT code, with our own scripts for the modes and their slopes", "known_error": "In our tests on 14 insulators without moments, half of 62 measured slopes, all under 10 cm⁻¹ per GPa, were met within 0.4, and nine in ten within 1.1."}, "notes": ["A Grüneisen parameter is −d ln ν/d ln V, and a slope is that times the frequency over the bulk modulus, both at zero pressure and 0 K.", "In our tests, two codes' Grüneisen parameters differed by up to 0.15 for lines above 170 cm⁻¹, and mostly by up to 0.4 for those from 90 to 150, and none under 90 was compared. For a line near 90 cm⁻¹ that pressure softens fast, they were −5.9 and −4.4.", "Polar modes are taken at their transverse frequencies.", "The values leave out spin–orbit coupling.", "The remaining notes are on the crystal's structure and ground state.", "The gap in r²SCAN+rVV10 is typically 20 to 30% too narrow, by our tests."], "caution": "The crystal's structure or ground state is in some doubt; see the notes after the results.", "structure": {"cell": {"a": 3.633, "c": 18.021}, "sites": [["Hf", "3a", 0, 0, 0], ["S", "6c", 0, 0, 0.2536]], "relaxed_in": "r²SCAN+rVV10", "starting_structure": "a calculated one from the Alexandria database"}, "values": {"highest_mode_slope_cm-1_per_GPa": 6.7, "highest_mode_gruneisen_parameter": 0.56, "least_gruneisen_parameter_of_modes_from_50_cm-1": 0.08, "modes": [{"frequency_cm-1": 156, "symmetry": "Eu", "allowed_in": "infrared", "gruneisen_parameter": 0.5, "slope_cm-1_per_GPa": 3.0, "kinetic_energy_and_motion": "S 74%, Hf 26%"}, {"frequency_cm-1": 263, "symmetry": "Eg", "allowed_in": "Raman", "gruneisen_parameter": 0.29, "slope_cm-1_per_GPa": 2.7, "kinetic_energy_and_motion": "S 100%"}, {"frequency_cm-1": 308, "symmetry": "A2u", "allowed_in": "infrared", "gruneisen_parameter": 0.08, "slope_cm-1_per_GPa": 0.8, "kinetic_energy_and_motion": "S 74%, Hf 26%"}, {"frequency_cm-1": 334, "symmetry": "A1g", "allowed_in": "Raman", "gruneisen_parameter": 0.56, "slope_cm-1_per_GPa": 6.7, "kinetic_energy_and_motion": "S 100%"}], "bulk_modulus_GPa": 28, "percent_change_of_axes_for_1_percent_of_volume": {"a": 0.11, "c": 0.78}}, "measured": ["Measured on HfS2 (P-3m1): bulk modulus 31.9 GPa."], "ground_state": {"method": "r²SCAN+rVV10", "program": "our DFT code", "energy_above_hull_meV_per_atom": 7, "magnetic_order": "none"}, "repeats": [{"of": "the vibrations' shifts with pressure", "report": ["The three cells' force constants were calculated again, by displacements in VASP with r²SCAN+rVV10, which gives a Grüneisen parameter of 0.08 at 310 cm⁻¹ and 0.56 at 336 cm⁻¹. The strained cells and the bulk modulus are the first calculation's, and weren't repeated."]}], "notes_on_the_results": {"notes": ["A separate calculation of its harmonic spectrum, by frozen waves, found no imaginary mode at its own wavevectors.", "The remaining notes are on the crystal's structure and ground state.", "The crystal lies 7 meV per atom above another structure of this formula, in space group P-3m1."]}, "run_times": {"this_property": ["Our DFT code, r²SCAN+rVV10 relaxation in a fixed cell, 5 runs (3 atoms, 500 k-points): from 6 s (1 step) to 9 s (2 steps) on 4 vCPUs (AMD EPYC), summing to 36 s.", "Our DFT code, r²SCAN+rVV10 finite-difference Γ-point phonons with their ground state, 3 runs (3 atoms, 242 k-points): 27 to 28 s each on 4 vCPUs (Intel Xeon), summing to 83 s.", "Together these used 7.9 vCPU-minutes."]}}